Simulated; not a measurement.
{"formula": "La3Ga2Ge3", "space_group": "Cmcm", "property": "electric field gradients and quadrupole couplings", "method": {"name": "r²SCAN", "program": "dft", "known_error": "In our tests on 74 crystals, 83 quadrupole couplings of various elements lay typically 10% from the measured ones, and within 25% four times in five, though small ones can be far off."}, "notes": ["The gradients are for atoms at rest. Vzz is the tensor's principal value of largest size. A coupling is the size of eQVzz/h, for the isotope's tabulated quadrupole moment Q (Stone, IAEA, INDC(NDS)-0833, 2021). A site's number counts its element's sites in the structure's order.", "At La1, La2, Ge1 and Ge2, a coarser mesh of k-points may change the gradient by up to a quarter, or by 0.04 × 10²¹ V/m² where it is small."], "caution": "Some of these results are doubtful; see the notes after them.", "values": {"sites": {"La1": {"Vzz_1e21_V_per_m2": -2.31, "asymmetry": 0.82, "isotope": "139La", "quadrupole_coupling_size_MHz": 11.5, "highest_NQR_line_MHz": 2.29}, "La2": {"Vzz_1e21_V_per_m2": 2.57, "asymmetry": 0.25, "isotope": "139La", "quadrupole_coupling_size_MHz": 12.8, "highest_NQR_line_MHz": 2.73}, "Ga": {"Vzz_1e21_V_per_m2": 4.15, "asymmetry": 0.68, "Vzz_axis": "towards a neighbouring Ge", "isotope": "69Ga", "quadrupole_coupling_size_MHz": 17.2, "highest_NQR_line_MHz": 9.21}, "Ge1": {"Vzz_1e21_V_per_m2": -7.55, "asymmetry": 0.05, "isotope": "73Ge", "quadrupole_coupling_size_MHz": 35.8, "highest_NQR_line_MHz": 5.96}, "Ge2": {"Vzz_1e21_V_per_m2": 6.17, "asymmetry": 0.31, "isotope": "73Ge", "quadrupole_coupling_size_MHz": 29.2, "highest_NQR_line_MHz": 4.83}}}, "structure": {"cell": {"a": 9.883, "b": 7.981, "c": 9.79}, "sites": [["La", "4c", 0, 0.1558, 0.25], ["La", "8e", 0.2971, 0, 0], ["Ga", "8f", 0, 0.1909, 0.5609], ["Ge", "4c", 0, 0.5531, 0.25], ["Ge", "8g", 0.1921, 0.7873, 0.25]], "relaxed_in": "r²SCAN", "starting_structure": "a guess, made by putting other elements into another crystal's structure, and relaxing or resizing it with learned potentials"}, "ground_state": {"method": "r²SCAN", "program": "dft", "energy_above_hull_meV_per_atom": 12, "magnetic_order": "none"}, "notes_on_the_results": {"notes": ["By Löwdin's projections, Ga's p orbital along the axis of Vzz holds 0.64 electrons, and the two across it 0.73 each on average. These counts move charge from anions to cations, so they compare only between sites with like neighbours, and to about 0.03 electron. In our tests an imbalance of under 0.2 electron followed the gradient poorly.", "Where the asymmetry is near 1, Vzz's sign and axis say little."]}, "run_times": {"this_property": ["r²SCAN single point with electric field gradients, 2 runs (16 atoms): 15 s (240 k-points) and 30 s (500 k-points) on 16 vCPUs (AMD EPYC).", "r²SCAN single point (16 atoms, 240 k-points): 24 s on 16 vCPUs (AMD EPYC).", "Together these used 18 vCPU-minutes."]}}